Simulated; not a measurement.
{"formula": "TaPd2Cu2", "space_group": "C2/m", "property": "plasma frequency and Fermi velocity", "method": {"name": "r²SCAN", "program": "The DFT code and BoltzTraP2 26.3.1", "known_error": "In our tests on 28 metals, its plasma frequencies missed the measured ones by 13% in the median and were mostly too high, most of all in the magnets Fe and FeSn, at 1.7 and 2.6 times the measured."}, "notes": ["BoltzTraP2 interpolated the bands from 779 irreducible k-points. The sums over the Fermi surface are at 300 K, without spin–orbit coupling. The plasma frequency is Drude's, unscreened. All electrons are taken to have one mean free path λ, which isn't calculated. Correlations that make electrons heavier are left out."], "values": {"plasma_frequency_eV": 3.75, "rms_fermi_velocity_1e5_m_per_s": 5.15, "resistivity_times_mean_free_path_1e-16_ohm_m2": 19.5, "lowest_plasma_frequency_eV": 2.53, "highest_plasma_frequency_eV": 4.34, "resistivity_times_mean_free_path_along_best_axis_1e-16_ohm_m2": 14.9, "resistivity_times_mean_free_path_along_worst_axis_1e-16_ohm_m2": 41.5}, "structure": {"cell": {"a": 8.613, "b": 3.716, "c": 6.067, "beta": 133.84}, "sites": [["Ta", "2a", 0, 0, 0], ["Pd", "4i", 0.4057, 0, 0.2028], ["Cu", "4i", 0.1999, 0, 0.5917]], "relaxed_in": "r²SCAN", "starting_structure": "a calculated one from the Alexandria database"}, "ground_state": {"method": "r²SCAN", "program": "dft", "energy_above_hull_meV_per_atom": 24, "magnetic_order": "none"}, "notes_on_the_results": {"notes": ["The plasma frequency is 4.34 eV along b, 4.11 at 15° from the normal to the ab plane and 2.53 at 15° from a, with a root mean square of 3.75. On their own k-mesh, these sums have 0.28 states per eV and atom at the Fermi level.", "The resistivity times λ is 14.9 × 10⁻¹⁶ Ω m² along b, 15.9 at 14° from the normal to the ab plane and 41.5 at 14° from a, with a harmonic mean of 19.5."]}, "run_times": {"this_property": ["r²SCAN single point with band energies, 2 runs (5 atoms, 672 k-points): 24 s (bands at 320 k-points) and 25 s (bands at 296 k-points) on 4 vCPUs (AMD EPYC).", "r²SCAN single point with band energies (5 atoms, 672 k-points, bands at 779 k-points): 11 s on 16 vCPUs (AMD EPYC).", "BoltzTraP2, band interpolation and Boltzmann transport, 2 runs (5 atoms, 3 bands): 8 s (296 irreducible k-points) and 9 s (779 irreducible k-points) on 4 vCPUs (AMD EPYC).", "Together these used 7.3 vCPU-minutes."]}}